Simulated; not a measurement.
{"formula": "FeTaO4", "space_group": "Cmmm", "property": "magnetocrystalline anisotropy and orbital moments", "method": {"name": "r²SCAN with spin–orbit coupling, in the projected form, by second variation", "program": "dft", "known_error": "On insulators with first-row d³ or high-spin d⁵ ions in our tests, it missed the measured anisotropy by up to 0.35 meV per magnetic atom. On eight of those in the DFT code, second variation missed by up to 0.13 meV, which was half of that crystal's measured value, and gave the wrong sign for one with a tiny anisotropy. r²SCAN has no unique form for spins that can tilt. On 60 random magnets with small cells, in the DFT code but with older PAW data and coarser k-meshes, the spin–orbit part in its multicollinear form, which we trust less, differed from the projected form's by a median of 21%, and had the other sign for 6. In the projected form, second variation came within 10% of self-consistent runs for 56 of the 58 of those that had both."}, "notes": ["With so heavy an element, second variation can be a third off a self-consistent result.", "The anisotropy is for 0 K, and includes the dipolar energy. We haven't tested the orbital moments against measurements.", "An element's sites are numbered as they come in the structure.", "The remaining notes are on the crystal's structure and ground state.", "In our tests on oxides, the gap in r²SCAN with a U missed measured ones by 0.5 eV on average, and was about as often too wide as too narrow.", "r²SCAN+U can choose the wrong magnetic order, or give one to a crystal that really has none."], "values": {"anisotropy_constant_MJ_per_m3": 0.29, "anisotropy_energy_meV_per_magnetic_atom": 0.12, "easy_axis": "[1 0.12 0]", "hard_axis": "[−0.13 1 0]", "direction_is_clear_of_the_known_error": false, "orbital_moments_μB": {"spins along [1 0.12 0]": {"Fe": 0.015, "O1": 0.003}, "spins along c": {"Fe": 0.013, "O1": -0.002}}}, "structure": {"cell": {"a": 6.538, "b": 6.711, "c": 3.057}, "sites": [["Fe", "2a", 0, 0, 0], ["Ta", "2c", 0.5, 0, 0.5], ["O", "4h", 0.1996, 0, 0.5], ["O", "4i", 0, 0.3081, 0]], "relaxed_in": "r²SCAN+U (U = 2.5 eV on Fe)", "starting_structure": "a calculated one from the Alexandria database"}, "ground_state": {"method": "r²SCAN+U", "program": "dft", "energy_above_hull_meV_per_atom": 33, "magnetic_order": "antiferromagnetic"}, "notes_on_the_results": {"notes": ["In the calculated order, spins are parallel out to 3.06 Å, and opposed in half of the Fe–Fe pairs at 4.68 Å and in half at 5.59 Å. The real crystal's pattern can be another.", "Spin–orbit coupling is added to the collinear state by second variation. In r²SCAN the spin moments within atomic spheres are Fe ±3.95, O1 ±0.20, O2 ±0.06 μB. This calculation leaves out the U, so its moments and gap differ from the ground state's. Without spin–orbit coupling, and on a rough k-mesh, the gap is about 1.4 eV.", "The easiest direction comes out as [1 0.12 0]. Spins along c cost 0.121 meV per magnetic atom more, and along [−0.13 1 0], the hardest, 0.569. The barrier between the first two is K = 0.290 MJ/m³, to within about 0.006 from the k-points and their smearing. In our tests on insulators semilocal functionals have missed by as much as this K, so which direction is easiest is in some doubt. The order has less symmetry than the crystal, and this is for the domain whose spins are reversed by the shortest step along [1 −1 0] and kept by that along [110].", "In meV per magnetic atom, the energy along c less that along [1 0.12 0] is made of +0.249 from spin–orbit coupling in second variation and −0.128 from the dipolar fields between the atoms (without a sample's shape). Half the change in each element's spin–orbit energy is Fe +0.115, Ta +0.138, O −0.002. That splits what two elements cause together equally between them, and would add up to the first part if second order were exact.", "Orbital moments are means over a site's atoms, projected on orthogonalised (Löwdin) atomic orbitals, in second variation, and positive where parallel to the atom's spin.", "The dipolar part is summed over the spin density of the run without spin–orbit coupling. It leaves out each atom's field on itself, taking an atom to be all the points that lie nearest to it. With touching spheres as the atoms, it would be −0.121 meV per magnetic atom, in place of −0.128.", "In its projected form, r²SCAN sees the spin density only along the direction that is being tested, so a tilt of the spins away from that direction has no exchange field.", "The finest k-mesh has 576 points, with a smearing of 0.05 eV. The directions are compared by their free energies at that smearing. The PAW data and the cutoff, of 594 eV, are the defaults of the DFT code.", "The remaining notes are on the crystal's structure and ground state.", "The crystal lies 33 meV per atom above another structure of this formula, one from the Materials Project in space group P2/c."]}, "run_times": {"this_property": ["r²SCAN single point (12 atoms, 72 k-points, spin-polarised): 10 s on 4 vCPUs (Intel Xeon).", "NumPy and SciPy, dipolar sum over the spin density: 5 s on 4 vCPUs (Intel Xeon).", "r²SCAN single point with force-theorem magnetic anisotropy, continued from the converged state (12 atoms, 72 k-points, 576-point k-mesh for the non-self-consistent bands, spin-polarised): 91 s on 4 vCPUs (Intel Xeon).", "Together these used 7.1 vCPU-minutes."]}}